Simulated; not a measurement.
{"formula": "CeV2O5", "space_group": "Cmcm", "property": "magnetic ordering temperature, exchange couplings and magnons", "method": {"name": "r²SCAN+U (U = 1 eV on Ce and 1 eV on V) fit to collinear orders' energies, with a classical Monte Carlo", "program": "The DFT code and UppASD 6.0.2", "known_error": "On oxides and fluorides with a U it was mostly too low, and came within a quarter of the measured ordering temperature for 7 of 9 in our first test but only 1 of 11 in a second, where it gave 0.1 to 2 times the measured one, and it was far too high for a ferromagnetic iodide."}, "notes": ["These values belong to the calculated collinear order, which may well not be the real one, and another order would have others.", "The couplings are from the energies of collinear orders, with the relaxed crystal held. 22 runs were made, in cells of up to 32 atoms. The k-meshes have 96 to 192 points. The order's distortion, which is averaged out of the structure, is left out of these runs too. It lowers the calculated order, so the model can understate that order's stability and its ordering temperature.", "The Curie–Weiss temperature is much rougher than an ordering temperature, and can have the wrong sign where couplings compete.", "With the same couplings, quantum spins S would have mean-field and Curie–Weiss temperatures (S + 1)/S times as large as these classical ones.", "With a U the couplings and magnons may still be too strong. Classical spins order too low, which can hide that in the temperature.", "The remaining notes are on the crystal's structure and ground state.", "In our tests on oxides, the gap in r²SCAN with a U missed measured ones by 0.5 eV on average, and was about as often too wide as too narrow.", "r²SCAN+U can choose the wrong magnetic order, or give one to a crystal that really has none."], "caution": "Some of these results are doubtful; see the notes after them.", "structure": {"cell": {"a": 4.077, "b": 9.523, "c": 9.49}, "sites": [["Ce", "4c", 0, 0.0411, 0.25], ["V", "8f", 0, 0.3478, 0.0509], ["O", "4c", 0, 0.3002, 0.25], ["O", "8f", 0, 0.1623, 0.5318], ["O", "8f", 0, 0.4506, 0.618]], "relaxed_in": "r²SCAN+U (U = 1 eV on Ce and 1 eV on V)", "starting_structure": "a calculated one from the Alexandria database"}, "values": {"neel_temperature_K": null}, "ground_state": {"method": "r²SCAN+U", "program": "dft", "energy_above_hull_meV_per_atom": 68, "magnetic_order": "antiferromagnetic", "kind_of_order_is_decided_in_this_method": false}, "notes_on_the_results": {"notes": ["The fit is too poor for any of the figures below to be given as a value. Such a misfit comes from couplings of more than two spins, from orbitals that are filled differently in different orders, or from longer couplings than could be fitted.", "They are fitted to E = −Σ J e·e over pairs of unit vectors, so a positive J favours parallel spins. There are 7 couplings, out to 5.5 Å, which take in those of longer bonds. Of the couplings, 5 are too small to tell from none, and taken as none. The fit misses the energies by 6.3 meV per spin, where those energies span 84 meV per spin. The spins are V 2.0 μB, by the orders' net moments. In this method it is a metal, whose couplings can reach much further than these cells show, so the fit is rougher than an insulator's. Spin–orbit coupling is left out, and the functional describes the f moments of Ce badly, so what follows may be far from the truth.", "The chief couplings in meV, each with the first atom's number of such neighbours and how their spins lie: V–V −5.0 (2 at 2.93 Å, half opposed), +64.9 (1 at 3.78 Å, parallel).", "All of one atom's couplings add up to: V +64.9 meV. In such a sum each counts as positive where it favours this order. In the model, parallel spins lie 5.0 meV per spin above this order, with the structure held.", "Cooled in UppASD, the model ends in a spiral or canted state, 5.0 meV per spin below this order. That gain is 13.4% of the cooled state's energy. In that state the V–V pairs at 2.93 Å that are parallel in this order have a mean cosine of −1.00. The gain is under twice what the fit misses its own energies by, so it doesn't show which state is really lower.", "In a classical Monte Carlo (UppASD) the cooled state orders at 34 K, against 290 K in mean field. That state isn't the collinear order that was calculated. In one direction its order has next to no stiffness, since its layers or chains are hardly coupled or since couplings cancel, and a lone layer or chain of such spins never quite orders. So the Monte Carlo's figure is only an estimate: the temperature at which the order spreads across the finite sample that was simulated, or across one of its layers. Whether and where the real crystal orders would depend on its anisotropy and on quantum fluctuations, which are left out. The Curie–Weiss temperature is +212 K.", "The remaining notes are on the crystal's structure and ground state.", "The magnetic order is undecided, since the lowest states are too close to rank with confidence.", "An order of the f orbitals strains the crystal by up to 0.3% and shifts atoms by up to 0.03 Å, which is averaged out in the structure that is given."]}, "run_times": {"this_property": ["r²SCAN+U single point, with its SCF unconverged, 6 runs (32 atoms, spin-polarised): from 3.6 min to 10 min (both of those: 96 k-points) on 16 vCPUs, summing to 39 min.", "r²SCAN+U single point, 17 runs (spin-polarised): from 49 s (16 atoms, 192 k-points) to 41 min (32 atoms, 96 k-points) on 16 vCPUs, summing to 4.3 h.", "r²SCAN+U single point, 5 runs (32 atoms, spin-polarised): from 14 min to 35 min (both of those: 96 k-points) on 32 vCPUs, summing to 1.9 h.", "UppASD, classical Heisenberg Monte Carlo temperature scan with the model's ground state (8 spins and 12 couplings per cell, supercells of some thousands of spins): 68 s on 16 vCPUs (AMD EPYC).", "Together these used 141 vCPU-hours."]}}